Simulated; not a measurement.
{"property": "core-level binding energies and their shifts (XPS)", "surface": "bare β-Ga₂O₃(010)", "species": "AlEt3 (triethylaluminium), after a reaction on the surface. It is split into C4H10Al (bonded to the surface's Ga and O) and C2H5 (bonded to the surface's Ga). Within the adsorbate 1 Al–C bond opened. Within the slab 1 Ga–O bond opened.", "structure_from": "r²SCAN+rVV10 in our DFT code relaxed it, after a search with a learned potential. That search was for the whole adsorbate and met this product on the way, so other products may lie lower, and the barrier to it wasn't calculated. In that functional it lies at -5.26 eV from the clean slab and the free adsorbate.", "series": ["Core levels of the products of the adsorption of compounds of Al on bare β-Ga₂O₃(010), changing the ligands", "Core levels of the products of the adsorption of the compounds MEt3 on bare β-Ga₂O₃(010), changing the central atom M", "Core levels of the products of the adsorption of AlEt3 on bare oxides, changing the oxide", "Core levels of the products of the adsorption of AlEt3 on β-Ga₂O₃(010), changing how the surface is ended"], "slab": "The slab was cut from the bulk crystal, with 6 planes, of which the lowest 2 are held. Its back is bare and relaxed. Here its cell has 48 Ga, 72 O, Al, 6 C and 15 H in all, on 1.37 nm², which makes 0.73 of the added species per nm². The clean face is metastable, as a rearranged form of a slab of 120 atoms lies about 1.2 eV lower in r²SCAN+rVV10.", "definition": "A binding energy is the energy that takes one electron out of that atom's core shell, with the other electrons relaxed and the nuclei held, as in the main line of an X-ray photoelectron spectrum (XPS). It counts from the clean face's vacuum level, with the substrate's own lines held where they are on the clean face, as spectra are aligned in practice. A measured spectrum counts from the sample's Fermi level, and so lies several eV lower, so it's the distances between the lines here, the substrate's included, that compare with one. A shift is this line less the other, so that a positive one is a higher binding energy. Its initial-state part is the change in the depth of the shell's Kohn–Sham level without a hole, and its final-state part is the rest, which is negative where the hole is better screened. Satellites, multiplets and vibrations are left out.", "method": "Plane-wave PAW DFT in VASP 6.6.1, in r²SCAN, HSE06 and PBEsol, all on that one structure, with a cutoff of 450 eV, real-space projectors, Gaussian smearing of 0.05 eV, the Γ point, and the Coulomb kernel cut off across the vacuum. The PAW files are Ga_d, O, Al_GW, C and H. Each energy is the difference of two self-consistent total energies, with and without the hole (ΔSCF). The hole is spherical and has no spin, and the rest of the core is frozen. The runs have no spin. The electron leaves the slab. Our own classical correction turns the thin slab, with a hole in every cell, into a thick solid with one hole. It treats the hole as a charge in a layered dielectric (after Komsa and Pasquarello, Phys. Rev. Lett. 110, 095505, 2013), whose permittivity is the slab's own answer to a field in r²SCAN. With a hole the bands' fillings are held, with few or no empty bands, so VASP's warnings of too few bands and of their order are expected. The energy is minimised until a step gains under 3 meV, or for at most 16 steps (twice, if those still gain over 30), in PBEsol from the ground state's orbitals, and then in each other functional from the last one's. That aims at the state which grows out of the ground state, though where the hole pulls an empty level down, electrons can drift into it. Charges are Bader's, from critic2, and count the hole's own. They're only a rough guide to a shift, since a hole makes its atom's basin swell, and the border between two atoms of one element moves easily. So a species' gain of Bader electrons overstates what the hole draws from the slab, most of all where its atom is bonded to the surface. A bond here is a distance within about 0.4 Å of the sum of two covalent radii. For H that is 0.3 Å, so a line's fragment may be named without an H that bridges to the surface.", "scale": "The calculation gives only differences, so each functional is made to match one measured line of each element, which no shift depends on: Al 2p3/2 at 72.7 eV from the Fermi level in aluminium (as given by Preobrajenski et al., 2021), with HSE06 made to match r²SCAN on AlCl3 gas instead; C 1s at 290.84 eV in CH4 gas (as given by Wang and Chong, 2025); Ga 2p3/2 at 1116.4 eV from the Fermi level in gallium (as given by the X-Ray Data Booklet), with HSE06 made to match r²SCAN on GaMe3 gas instead; O 1s at 539.9 eV in H2O gas (as given by Ozaki et al., 2016). ", "known_errors": "Our lab check was on OH, water and small molecules on oxides, half of them on TiO₂. r²SCAN missed 14 measured shifts between two lines of one element in one sample by 0.30 eV on average, or 11% of their mean size (HSE06 by 0.31 eV and PBEsol by 0.29 eV), and by 1.1 at most, and had the right sign in 14 of the 14 of 0.2 eV or more. It missed 4 distances between lines of unlike elements by 0.34 eV on average, or 0.16% (HSE06 by 0.26 eV and PBEsol by 0.53 eV), and by 0.5 at most. That met our own marks. It had no case like this one, with such a species on this sort of substrate, so these values' errors may be larger. The scale of Al and Ga is set in a metallic crystal, and carries over to other materials less well. On such scales r²SCAN's binding energies of gases were off from measurements by -0.1 to +0.1 eV for Sn, -1.2 to -0.3 eV for Ti, -1.1 to -0.3 eV for Cr, +0.3 to +0.4 eV for Fe and +0.2 to +0.9 eV for Co (at most 0.3%), and no other element was tested. A distance between such a line and another element's has that error too, and shifts between like compounds should be surer. On the molecules by which we chose the PAW files, r²SCAN's shifts differed on average from those of all-electron PySCF, whose whole core relaxes, by 0.15 eV for Al (6%; 6 molecules; 0.09 eV in the final-state part alone), 0.05 eV for C (1%; 10 molecules; 0.03 eV in the final-state part alone), 0.04 eV for Ga (2%; 4 molecules; 0.29 eV in the final-state part alone) and 0.03 eV for O (2%; 8 molecules; 0.05 eV in the final-state part alone). In tests on a few insulators and semiconductors, a line moved by 0.03 eV on average and 0.16 at most with the holes twice as far apart, at the same coverage (21 holes, in PBEsol); by 0.03 eV on average and 0.10 at most with a thicker slab (9 holes, in PBEsol); by 0.01 eV on average and 0.08 at most with a finer k-mesh (15 holes, in PBEsol); by 0.03 eV on average and 0.13 at most with a cutoff of 600 eV and exact projectors (9 holes, in r²SCAN). Between our thin slabs of one compound, the distance of the substrate's own lines from each other varies by up to about 0.4 eV (0.7 in SrTiO₃). No shift of a surface species from a free molecule was checked against measurements, and such a one also has the error of the face's vacuum level. The lines are for this coverage, and include the field of the species in the other cells. In three PBEsol tests outside metals, a quarter of the coverage moved a line by 0.14 to 0.37 eV, or 14 to 27% of the species' change to the vacuum level. A line also depends on its structure: bonds 0.02 Å shorter moved one molecule's Hf 4f by 0.22 eV.", "substrate": {"about": "Its own lines are of a hole on one atom near the clean slab's middle, which is only 4 Å under its outermost atoms, moved by their initial-state shifts to the mean of that element's atoms there.", "binding_energy_eV": {"Ga 2p3/2": {"r²SCAN": 1123.11, "HSE06": 1123.21, "PBEsol": 1122.89}, "O 1s": {"r²SCAN": 536.34, "HSE06": 536.29, "PBEsol": 536.42}}, "standard_deviation_of_those_atoms'_levels_in_r²SCAN_eV": {"Ga": 0.11, "O": 0.21}, "electronic_permittivity_in_the_slab's_middle_in_r²SCAN": 3.9, "change_of_the_vacuum_level_from_the_clean_face's_in_r²SCAN_eV": -0.74}, "lines": [{"line": "Al 2p3/2", "atom": "Al1", "which_is": "Al in C4H10Al, bonded to 2 C, and to 2 O of the surface", "atoms_like_it_with_itself": 1, "bond_lengths_ang": {"C": [1.96, 2.15], "surface O": [1.76, 1.82]}, "height_over_the_clean_face's_outermost_heavy_atom_ang": 1.2, "binding_energy_eV": {"r²SCAN": 79.92, "HSE06": 79.89, "PBEsol": 79.75}, "shifts": [{"from": "free AlEt3's Al bonded to 3 C", "eV": {"r²SCAN": 1.02, "HSE06": 1.02, "PBEsol": 0.87}, "initial-state_part_in_r²SCAN_eV": 2.18, "final-state_part_in_r²SCAN_eV": -1.16}], "in_r²SCAN": {"bader_charge_without_and_with_the_hole_e": [2.37, 2.55], "species'_gain_of_bader_electrons_with_the_hole": 0.31, "correction_for_the_hole's_images_already_included_eV": 2.4}}, {"line": "C 1s", "atom": "C2", "which_is": "C in C2H5, bonded to 2 H and C, and to Ga of the surface", "atoms_like_it_with_itself": 1, "bond_lengths_ang": {"H": [1.09, 1.1], "C": [1.53], "surface Ga": [1.96]}, "height_over_the_clean_face's_outermost_heavy_atom_ang": 1.8, "binding_energy_eV": {"r²SCAN": 289.4, "HSE06": 289.4, "PBEsol": 289.5}, "shifts": [{"from": "free AlEt3's C bonded to 2 H, C and Al", "eV": {"r²SCAN": 0.03, "HSE06": 0.0, "PBEsol": 0.02}, "initial-state_part_in_r²SCAN_eV": 1.35, "final-state_part_in_r²SCAN_eV": -1.32}], "in_r²SCAN": {"bader_charge_without_and_with_the_hole_e": [-0.35, -1.19], "species'_gain_of_bader_electrons_with_the_hole": 0.41, "correction_for_the_hole's_images_already_included_eV": 2.42}}, {"line": "C 1s", "atom": "C3", "which_is": "C in C4H10Al, bonded to 2 H, C and Al, and to Ga of the surface", "atoms_like_it_with_itself": 1, "bond_lengths_ang": {"H": [1.1, 1.11], "C": [1.54], "Al": [2.15], "surface Ga": [2.13]}, "height_over_the_clean_face's_outermost_heavy_atom_ang": 1.8, "binding_energy_eV": {"r²SCAN": 290.6, "HSE06": 290.64, "PBEsol": 290.67}, "shifts": [{"from": "free AlEt3's C bonded to 2 H, C and Al", "eV": {"r²SCAN": 1.24, "HSE06": 1.25, "PBEsol": 1.19}, "initial-state_part_in_r²SCAN_eV": 2.63, "final-state_part_in_r²SCAN_eV": -1.39}], "in_r²SCAN": {"bader_charge_without_and_with_the_hole_e": [-0.7, -1.37], "species'_gain_of_bader_electrons_with_the_hole": 0.28, "correction_for_the_hole's_images_already_included_eV": 2.45}}, {"line": "C 1s", "atom": "C4", "which_is": "C in C4H10Al, bonded to 2 H, C and Al", "atoms_like_it_with_itself": 1, "bond_lengths_ang": {"H": [1.1, 1.1], "C": [1.54], "Al": [1.96]}, "height_over_the_clean_face's_outermost_heavy_atom_ang": 2.8, "binding_energy_eV": {"r²SCAN": 289.43, "HSE06": 289.48, "PBEsol": 289.56}, "shifts": [{"from": "free AlEt3's C bonded to 2 H, C and Al", "eV": {"r²SCAN": 0.07, "HSE06": 0.09, "PBEsol": 0.08}, "initial-state_part_in_r²SCAN_eV": 0.99, "final-state_part_in_r²SCAN_eV": -0.92}], "in_r²SCAN": {"bader_charge_without_and_with_the_hole_e": [-0.67, -1.33], "species'_gain_of_bader_electrons_with_the_hole": 0.15, "correction_for_the_hole's_images_already_included_eV": 2.61}}, {"line": "C 1s", "atom": "C5", "which_is": "C in C2H5, bonded to 3 H and C", "atoms_like_it_with_itself": 1, "bond_lengths_ang": {"H": [1.09, 1.09, 1.11], "C": [1.53]}, "height_over_the_clean_face's_outermost_heavy_atom_ang": 2.1, "binding_energy_eV": {"r²SCAN": 290.42, "HSE06": 290.44, "PBEsol": 290.39}, "shifts": [{"from": "free AlEt3's C bonded to 3 H and C", "eV": {"r²SCAN": 0.08, "HSE06": 0.09, "PBEsol": 0.02}, "initial-state_part_in_r²SCAN_eV": 1.45, "final-state_part_in_r²SCAN_eV": -1.37}], "in_r²SCAN": {"bader_charge_without_and_with_the_hole_e": [0.0, -1.06], "species'_gain_of_bader_electrons_with_the_hole": 0.23, "correction_for_the_hole's_images_already_included_eV": 2.47}}, {"line": "C 1s", "atom": "C6", "which_is": "C in C4H10Al, bonded to 3 H and C", "atoms_like_it_with_itself": 1, "bond_lengths_ang": {"H": [1.09, 1.09, 1.1], "C": [1.54]}, "height_over_the_clean_face's_outermost_heavy_atom_ang": 2.5, "binding_energy_eV": {"r²SCAN": 290.05, "HSE06": 290.07, "PBEsol": 290.06}, "shifts": [{"from": "free AlEt3's C bonded to 3 H and C", "eV": {"r²SCAN": -0.29, "HSE06": -0.28, "PBEsol": -0.31}, "initial-state_part_in_r²SCAN_eV": 0.8, "final-state_part_in_r²SCAN_eV": -1.09}], "in_r²SCAN": {"bader_charge_without_and_with_the_hole_e": [0.05, -1.08], "species'_gain_of_bader_electrons_with_the_hole": 0.11, "correction_for_the_hole's_images_already_included_eV": 2.58}}, {"line": "C 1s", "atom": "C7", "which_is": "C in C4H10Al, bonded to 3 H and C", "atoms_like_it_with_itself": 1, "bond_lengths_ang": {"H": [1.09, 1.09, 1.09], "C": [1.54]}, "height_over_the_clean_face's_outermost_heavy_atom_ang": 2.2, "binding_energy_eV": {"r²SCAN": 290.75, "HSE06": 290.76, "PBEsol": 290.71}, "shifts": [{"from": "free AlEt3's C bonded to 3 H and C", "eV": {"r²SCAN": 0.41, "HSE06": 0.41, "PBEsol": 0.34}, "initial-state_part_in_r²SCAN_eV": 1.61, "final-state_part_in_r²SCAN_eV": -1.2}], "in_r²SCAN": {"bader_charge_without_and_with_the_hole_e": [-0.04, -1.11], "species'_gain_of_bader_electrons_with_the_hole": 0.18, "correction_for_the_hole's_images_already_included_eV": 2.5}}, {"line": "Ga 2p3/2", "atom": "Ga8", "which_is": "surface Ga bonded to 3 O, and to C of the species", "atoms_like_it_with_itself": 2, "bond_lengths_ang": {"O": [1.87, 1.89, 1.93], "species C": [1.96]}, "height_over_the_clean_face's_outermost_heavy_atom_ang": 0.1, "binding_energy_eV": {"r²SCAN": 1122.8, "HSE06": 1122.84, "PBEsol": 1122.65}, "shifts": [{"from": "the substrate's own line", "eV": {"r²SCAN": -0.31, "HSE06": -0.37, "PBEsol": -0.25}, "initial-state_part_in_r²SCAN_eV": -0.13, "final-state_part_in_r²SCAN_eV": -0.18}], "in_r²SCAN": {"bader_charge_without_and_with_the_hole_e": [1.67, 2.02], "range_of_the_like_atoms'_initial-state_shifts_from_this_one_eV": [0.0, 0.1], "correction_for_the_hole's_images_already_included_eV": 2.28}}, {"line": "O 1s", "atom": "O9", "which_is": "surface O bonded to 2 Ga, and to Al of the species", "atoms_like_it_with_itself": 1, "bond_lengths_ang": {"Ga": [1.9, 1.93], "species Al": [1.76]}, "height_over_the_clean_face's_outermost_heavy_atom_ang": 0.0, "binding_energy_eV": {"r²SCAN": 536.8, "HSE06": 536.76, "PBEsol": 536.84}, "shifts": [{"from": "the substrate's own line", "eV": {"r²SCAN": 0.46, "HSE06": 0.46, "PBEsol": 0.41}, "initial-state_part_in_r²SCAN_eV": 0.31, "final-state_part_in_r²SCAN_eV": 0.15}], "in_r²SCAN": {"bader_charge_without_and_with_the_hole_e": [-1.44, -0.86], "correction_for_the_hole's_images_already_included_eV": 2.27}}, {"line": "O 1s", "atom": "O10", "which_is": "surface O bonded to 2 Ga, and to Al of the species", "atoms_like_it_with_itself": 1, "bond_lengths_ang": {"Ga": [1.89, 1.91], "species Al": [1.82]}, "height_over_the_clean_face's_outermost_heavy_atom_ang": 0.4, "binding_energy_eV": {"r²SCAN": 537.74, "HSE06": 537.73, "PBEsol": 537.75}, "shifts": [{"from": "the substrate's own line", "eV": {"r²SCAN": 1.4, "HSE06": 1.44, "PBEsol": 1.33}, "initial-state_part_in_r²SCAN_eV": 1.33, "final-state_part_in_r²SCAN_eV": 0.07}], "in_r²SCAN": {"bader_charge_without_and_with_the_hole_e": [-1.41, -0.85], "correction_for_the_hole's_images_already_included_eV": 2.26}}, {"line": "Ga 2p3/2", "atom": "Ga11", "which_is": "surface Ga bonded to 5 O", "atoms_like_it_with_itself": 1, "bond_lengths_ang": {"O": [1.83, 1.9, 1.9, 1.98, 2.12]}, "height_over_the_clean_face's_outermost_heavy_atom_ang": -1.7, "binding_energy_eV": {"r²SCAN": 1123.54, "HSE06": 1123.66, "PBEsol": 1123.29}, "shifts": [{"from": "the substrate's own line", "eV": {"r²SCAN": 0.43, "HSE06": 0.45, "PBEsol": 0.39}, "initial-state_part_in_r²SCAN_eV": 0.48, "final-state_part_in_r²SCAN_eV": -0.05}], "in_r²SCAN": {"bader_charge_without_and_with_the_hole_e": [1.94, 2.32], "correction_for_the_hole's_images_already_included_eV": 2.14}}], "agreement_of_the_functionals": {"shifts_whose_sign_they_agree_on": 8, "shifts_whose_sign_they_disagree_on": 0, "other_shifts_within_0.1_eV_of_zero_in_one_or_more": 3, "their_mean_span": "0.07 eV, or 14% of the shifts' mean size"}, "clean_face's_top_atoms'_binding_energies_in_r²SCAN_eV": ["O bonded to 2 Ga, 0.0 Å deep: 535.48", "Ga bonded to 3 O, 0.4 Å deep: 1123.61", "O bonded to 3 Ga, 0.0 Å deep: 536.66", "Ga bonded to 4 O, 0.4 Å deep: 1123.31", "Ga bonded to 6 O, 1.5 Å deep: 1123.10", "O bonded to 4 Ga, 1.7 Å deep: 536.50", "Ga bonded to 4 O, 1.5 Å deep: 1122.93", "O bonded to 3 Ga, 1.7 Å deep: 536.18"], "structure": {"about": "In Å, with z along the outward normal. The atoms with lines are numbered, and the rest of the species and the slab's nearest atoms follow.", "cell_ang": [[11.595, 0.0, 0.0], [-2.913, 11.854, 0.0], [0.0, 0.0, 22.0]], "atoms": ["Al1 0.00 0.00 0.00", "C2 -3.33 -1.70 0.54", "C3 0.56 -1.99 0.59", "C4 -0.51 1.05 1.57", "C5 -4.81 -1.63 0.89", "C6 -1.74 1.94 1.30", "C7 2.04 -1.83 0.98", "Ga8 -2.96 -0.78 -1.15", "O9 -1.21 0.03 -1.28", "O10 1.45 0.69 -0.86", "Ga11 -0.34 0.10 -2.97", "H 2.24 -2.29 1.95", "H 2.69 -2.33 0.25", "H 2.35 -0.79 1.06", "H -0.11 -1.57 1.37", "H 0.28 -3.04 0.78", "H -2.61 1.34 1.03", "H -2.02 2.52 2.19", "H -1.57 2.66 0.50", "H 0.33 1.69 1.87", "H -0.70 0.41 2.44", "H -5.11 -0.64 1.23", "H -5.49 -1.76 0.01", "H -5.11 -2.37 1.63", "H -2.98 -2.73 0.44", "H -2.75 -1.24 1.35", "O -1.46 0.16 -4.43", "O -4.30 0.49 -1.42", "O -2.94 -1.75 -2.76", "Ga 2.97 0.00 -1.72", "O 0.06 -1.75 -2.88", "Ga 1.39 2.45 -1.60", "O 0.00 2.05 -2.83", "O 1.24 0.29 -4.36", "Ga 0.06 -2.80 -1.31", "Ga 5.83 -3.18 -1.54", "O -1.43 4.32 -1.28", "O -1.45 -3.73 -1.27", "O 4.20 -3.69 -1.23", "O 7.35 -4.11 -1.26", "O 1.51 -3.97 -1.41", "O 2.78 1.97 -2.81", "O 4.62 0.25 -1.23", "O 5.94 -1.85 -2.81", "Ga -0.18 0.10 -5.86", "O 2.71 -1.54 -2.72", "Ga -3.03 -0.82 -4.36", "Ga 3.01 -3.56 -2.65", "Ga 1.50 2.22 -4.50", "Ga -2.64 -3.69 -2.65"]}, "run_times": ["the ground state of a slab in VASP, in PBEsol and then r²SCAN and then HSE06, with its answer to a field (142 atoms): 2,773 s on 16 vCPUs (Intel Xeon).", "a core hole of a slab in VASP, in PBEsol and then r²SCAN and then HSE06, 11 runs (142 atoms): 1,406 to 3,012 s each on 16 vCPUs (AMD EPYC, Intel Xeon)."]}